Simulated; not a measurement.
{"formula": "Ca3AgAu2", "space_group": "P4/mmm", "property": "orbital make-up of the electronic states", "method": {"name": "r²SCAN, with Löwdin's projections of the states", "program": "our DFT code", "known_error": "In our tests on 61 crystals, our DFT code and VASP agreed within 0.05 eV on a centre and 1 point on a share nine times in ten, but another choice of orbitals often changes a share by 10 to 60% of itself, and typically moves a centre by 0.1 eV, or by 0.3 for an early metal's d and 0.7 for a metal's p."}, "notes": ["Our DFT code projects the states on free atoms' orbitals, made orthogonal by Löwdin's method, and our own script averages over energy, so counts and shares are approximate.", "A shell's centre is the mean energy of the middle 80% of its filled states, over all its element's atoms, and its marks are the means around their 10% and 90% points. Its count includes its share of the bonds, so a formally empty shell has one too.", "Energies are from the Fermi level, and states are counted down to −12 eV. A shell may have gaps between its marks, so its centre is a mean and needn't be a level. Weight in a distant band can pull a mark far out, and the centre too.", "Densities of states are of both spins, and are converged to about 5%, except beside narrow peaks and in dips. Those at the Fermi level are averaged over about 0.1 eV, so beside a steep edge they take in its tail.", "The empty d shell of Ca is projected on for the shares, and not for the counts.", "The d shell of Ca is wide enough to take in part of the neighbours' states, so its weight at the Fermi level can be too high.", "These states are calculated without spin–orbit coupling, which would split Au 5d."], "caution": "Some of these results are doubtful; see the notes after them.", "structure": {"cell": {"a": 3.633, "c": 10.888}, "sites": [["Ca", "1a", 0, 0, 0], ["Ca", "2g", 0, 0, 0.3251], ["Ag", "1d", 0.5, 0.5, 0.5], ["Au", "2h", 0.5, 0.5, 0.1661]], "relaxed_in": "r²SCAN", "starting_structure": "a calculated one from the Alexandria database"}, "values": {"filled_shells": {"Ag 4d": {"electrons_per_atom": 9.9, "centre_eV": -5.06, "lower_mark_eV": -5.4, "upper_mark_eV": -4.6}, "Au 5d": {"electrons_per_atom": 9.8, "centre_eV": -4.75, "lower_mark_eV": -5.3, "upper_mark_eV": -4.1}}, "states_at_the_fermi_level_per_eV_per_atom": 0.72, "mean_states_per_eV_per_atom_in_ranges_from_the_fermi_level": {"−1.5 to 0 eV": 0.33, "−0.3 to 0 eV": 0.63, "0 to 0.3 eV": 0.69, "0 to 1.5 eV": 0.56}, "shares_at_the_fermi_level_percent": {"Ca 3d": 51, "Au 5d": 2, "Ag 4d": 1, "the rest": 46}, "states_at_the_fermi_level_per_eV_per_atom_of_its_element": {"Ca 3d": 0.73, "Ag 4d": 0.03, "Au 5d": 0.049}}, "ground_state": {"method": "r²SCAN", "program": "our DFT code", "energy_above_hull_meV_per_atom": 35, "magnetic_order": "none"}, "notes_on_the_results": {"notes": ["Within 1.5 eV of the Fermi level the density of states, per eV and atom and averaged over about 0.1 eV, is highest (0.73) at +0.05 eV. Within 1.5 eV of the Fermi level it is lowest (0.16) at the lower end of that range.", "The rest of the states lies in shells that aren't named, such as most elements' outer s, or in no orbital, as between the atoms. At the Fermi level it is so large that the named shells are a poor description. Most metals' empty p shells aren't projected on, so their neighbours' counts and shares take in part of that weight."]}, "run_times": {"this_property": ["Our DFT code, r²SCAN single point with density of states, 2 runs (6 atoms, 400 k-points, 1,944-point k-mesh for the density of states): 57 to 59 s each on 4 vCPUs (Intel Xeon).", "Of these, the runs added for the analysis of the shells (methods run: r²SCAN) used 3.8 vCPU-minutes.", "Of these, the runs added for the analysis of the Fermi level (methods run: r²SCAN) used 3.9 vCPU-minutes.", "A calculation may also rest on runs that weren't added for it."]}}